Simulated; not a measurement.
{"step": "Ti(N(CH3)2)3(Cp)* → Ti(N(CH3)2)3* + (Cp)*", "abbreviations": {"Cp": "cyclopentadienyl, C5H5"}, "face": "C54-TiSi₂(111)", "about": "Part of a network of reactions for the thermal atomic layer deposition of TiSi2 on itself. The slab was cut from the crystal at rev-vdW-DF2's lattice (a = 4.805, b = 8.267, c = 8.541 Å), and is 6.9 Å thick, with its lowest 42% of atoms held and Si outermost. In rev-vdW-DF2 it had the lowest surface energy of 26 endings of 9 low-index faces that aren't polar, each in its smallest cell, at chemical potentials midway between those of the film's equilibria with its two neighbouring solids. In rev-vdW-DF2's tests of this slab with Cl, CO and an adatom, a finer k-mesh than the energies' moved an energy of adsorption by up to 0.01 eV (1.1%), a wider cell (where the site was the same) by 0.006 eV (0.5%), and more held layers by 0.04 eV (3.5%), where the percentages are of those energies' mean size. The film is taken to be this form of the crystal, though it may grow in another, or be amorphous.", "method": "Plane-wave PAW DFT in our DFT code. rev-vdW-DF2 made the structures and vibrations, from starts that learned potentials proposed, and r²SCAN+rVV10, optB88-vdW and RPBE are single points on those structures. optB88-vdW is close kin to rev-vdW-DF2, so their agreement shows little, and RPBE has no dispersion, so it binds large fragments too weakly. A star marks what is adsorbed. Each fragment is alone in its cell on a clean face, where a film that grows is crowded and rough. Energies are electronic, with no zero-point energy unless they say so. The slab is Ti32Si64, with its lowest 40 atoms held, in a cell of 1.82 nm² by 27.5 Å, with a dipole correction. Its k-mesh is 2×2 shifted for structures and 2×2 shifted for energies, which are extrapolated from a Gaussian smearing of 0.2 eV. Each energy had a search for lower electronic states. rev-vdW-DF2's also tested for a magnet, and the other methods have spin only where it found one. Wavenumbers are with the slab held still, so by the reduced mass the stretch of a bond to one of its atoms is too low, by up to about half where that atom is much the lighter. Reactants and products are each at their lowest found, and apart, from runs that aren't among those timed here. For a metal complex that any cycle doses, a whole silane, H2, O2, O3 and N2O, that is only among the forms in which it lands from the gas. Free molecules and solids were relaxed in rev-vdW-DF2 too, in cells and meshes of their own, and each method has one cutoff for them and the slab. Atoms count as bonded within 1.22 times the sum of their covalent radii plus 0.1 Å, and hollows of different stacking aren't told apart.", "search": "The learned potential PET-MAD began 32 scans, and refined the lowest, which it also tried at 24 other places. Another learned potential climbed from 32 copies of the lowest tops. DFT tried 3 of the lowest paths, and a lower one may exist. Moves between sites and conformers are taken to be faster than the step. One calculator jumped between all these structures, which is the likely cause of any warning on its trajectory's energy.", "known_errors": ["Against 15 barriers of small molecules on Ru, Rh, Ir and NiAl, derived from measurements (three are those of functionals that match molecular beams, one of them RPBE), the mean absolute error was 0.41 eV (46% of the mean size) in rev-vdW-DF2, 0.50 (55%) in r²SCAN+rVV10, 0.35 (39%) in optB88-vdW and 0.16 (18%) in RPBE. On average rev-vdW-DF2 put the 7 from the gas 0.56 eV (77%) too low, the 5 splittings on the surface 0.29 eV (31%) too low and the 3 recombinations 0.28 eV (22%) too high. In rev-vdW-DF2, 29 differences between them of over 0.2 eV (0.87 on average) were 58% off, and 86% had the right sign. So rev-vdW-DF2 missed our pass mark (0.2 eV and 25%, with differences under 50% off and 85% right in sign). RPBE met it. Trends between faces are barely tested. No measured case had a halogen, a precursor or a large ligand, or was on Mo or a silicide.", "In all 26 whole reactions that were checked against tabulated enthalpies (of metal halides, carbonyls and RuO₄), all four methods put the way from the gaseous precursor to the film too far uphill, by a mean 1.6 to 1.9 eV a molecule (47% to 57% of the mean size). Their spread doesn't show this error, and how it's shared among the steps is unknown.", "A random 162 steps were searched again on PET-MAD alone, about three times as hard and from another seed. In rev-vdW-DF2 its top was over 0.1 eV lower (about 14% of a typical barrier) in 24, and that much higher in 11. Only 10 of the lower ones were converged saddles that lead to the products, and those were at most 0.5 eV lower.", "As a test of the program alone, VASP made r²SCAN+rVV10 single points on the same structures for 1099 steps of smaller fragments without spin. Its barriers differed from our DFT code's by a mean 0.004 eV (0.6% of their mean size), and by at most 0.03."], "outcome": "The top is a saddle that was converged on DFT's forces, with a negative curvature along its mode. DFT relaxations from its two sides gave the structures before and after it. Those could stop at 0.05 eV/Å, so either may be a shelf and no true minimum. It's the highest point of a path of several stages, not all of which DFT followed.", "top_above_the_reactants_eV": {"rev-vdW-DF2": 1.17, "r²SCAN+rVV10": 1.27, "optB88-vdW": 1.17, "RPBE": 1.32, "range": "0.15 eV, 12% of their mean size (0.10 eV without RPBE)"}, "top_above_the_free_molecule_eV": {"rev-vdW-DF2": -0.07, "r²SCAN+rVV10": -0.09, "optB88-vdW": -0.21, "RPBE": 1.8, "range": "2.01 eV, 371% of their mean size (0.14 eV without RPBE)", "signs": "differ, but only by RPBE's"}, "reaction_energy_eV": {"rev-vdW-DF2": -0.25, "r²SCAN+rVV10": -0.19, "optB88-vdW": -0.25, "RPBE": 0.0, "range": "0.25 eV, 145% of their mean size (0.06 eV without RPBE)", "signs": "too near zero to tell"}, "rates": {"about": "By transition-state theory, at kT/h over the highest in free energy of the top and the two sides, with no tunnelling, diffusion or count of equivalent paths. Where two fragments meet, a constant is per site, and is to be multiplied by both coverages. The adsorbate's atoms vibrate harmonically on a rigid slab, with imaginary modes and those under 50 cm⁻¹ raised to that, which understates the entropy of what is loosely bound.", "°C": [200, 300, 400], "forward": {"rev-vdW-DF2_zero_point_change_to_the_top_eV": -0.1, "rev-vdW-DF2_prefactor_over_the_top_at_300_°C_per_s": "2.8e+13", "log10_rate_constant_per_s": {"rev-vdW-DF2": [2.0, 4.0, 5.5], "r²SCAN+rVV10": [0.9, 3.2, 4.7], "optB88-vdW": [2.0, 4.1, 5.5], "RPBE": [0.4, 2.7, 4.4], "range": [1.6, 1.4, 1.1], "range_without_RPBE": [1.1, 0.9, 0.8]}}, "backward": {"rev-vdW-DF2_zero_point_change_to_the_top_eV": -0.08, "rev-vdW-DF2_prefactor_over_the_top_at_300_°C_per_s": "6.7e+13", "log10_rate_constant_per_s": {"rev-vdW-DF2": [-0.5, 2.0, 3.8], "r²SCAN+rVV10": [-1.0, 1.7, 3.5], "optB88-vdW": [-0.5, 2.1, 3.9], "RPBE": [0.6, 2.9, 4.6], "range": [1.6, 1.2, 1.1], "range_without_RPBE": [0.5, 0.4, 0.4]}}, "from_the_gas": {"about": "Of an ideal gas that is trapped at every collision, and then either leaves or takes this step, on 15 sites a nm².", "collisions_per_site_and_s_at_10_Pa": [5200.0, 4700.0, 4300.0], "log10_chance_per_collision": {"rev-vdW-DF2": [-6.3, -6.3, -6.2], "r²SCAN+rVV10": [-6.1, -6.1, -6.1], "optB88-vdW": [-4.8, -5.0, -5.2], "RPBE": [-26.2, -22.7, -20.2], "range": [21.4, 17.7, 15.0], "range_without_RPBE": [1.5, 1.3, 1.0]}}}, "in_rev-vdW-DF2": {"apart": {"Ti(N(CH3)2)3(Cp)*": "N to 1 Si", "Ti(N(CH3)2)3*": "Ti to 3 Si and 1 Ti; N to 1 Si (×2)", "(Cp)*": "C to 1 Ti (×5)"}, "along_the_path": {"before": {"eV_against_the_top_on_the_structures_mesh": -0.13, "parting_Ti1–C35_Å": 2.29, "bonded": "Ti to 1 Si; N to 1 Si; C to 1 Si"}, "top": {"eV_against_the_top_on_the_structures_mesh": 0.0, "parting_Ti1–C35_Å": 2.56, "bonded": "Ti to 2 Si; N to 1 Si; C to 1 Si"}, "after": {"eV_against_the_top_on_the_structures_mesh": -0.38, "parting_Ti1–C35_Å": 3.7, "bonded": "Ti to 2 Si; N to 1 Si; C to 1 Si"}}, "at_the_top": {"bonds_to_the_slab_Å": {"Ti1–Si(s)": [2.82, 2.95], "N6–Si(s)": [1.88], "C37–Si(s)": [2.06]}, "own_bonds_Å": {"Ti1–N6": 2.22, "C2–N6": 1.48, "N6–C7": 1.48, "Ti1–N15": 1.9, "C11–N15": 1.45, "N15–C16": 1.46, "Ti1–N24": 1.89, "C20–N24": 1.45, "N24–C25": 1.45, "C29–C31": 1.39, "C31–C33": 1.42, "Ti1–C35": 2.56, "C33–C35": 1.39, "Ti1–H36": 2.13, "C29–C37": 1.45, "C35–C37": 1.48}, "bader_charge_e": -0.39, "bader_charges_e": {"Ti1": 1.78, "C2": 0.3, "N6": -1.37, "C7": 0.3, "C11": 0.32, "N15": -1.09, "C16": 0.33, "C20": 0.34, "N24": -1.09, "C25": 0.31, "C29": -0.05, "C31": -0.04, "C33": -0.04, "C35": -0.21, "C37": -0.43}, "work_function_eV": {"clean": 4.68, "with_it": 3.54}, "largest_move_of_a_slab_atom_Å": 0.47, "wavenumbers_cm-1": "52i 43 45 53 70 75 76 80 92 105 107 116 130 132 151 174 184 191 211 225 239 248 255 264 271 277 281 300 317 327 341 368 427 487 550 564 579 607 730 767 796 820 841 885 888 914 929 933 949 1011 1013 1031 1036 1043 1047 1049 1067 1070 1095 1096 1097 1102 1122 1124 1134 1200 1212 1226 1233 1285 1354 1380 1381 1383 1387 1401 1404 1405 1408 1409 1417 1423 1426 1429 1430 1438 1443 1448 1450 1452 1470 2752 2859 2865 2872 2879 2892 2900 2903 2909 2915 2923 2957 2960 2966 2987 2993 3012 3035 3037 3060 3107 3116 3131", "structure_Å": "Ti1 0.00 0.00 2.33; C2 2.02 -2.44 2.70; H3 2.85 -1.82 2.33; H4 1.94 -2.33 3.79; H5 2.26 -3.50 2.47; N6 0.75 -2.07 2.05; C7 -0.28 -3.07 2.41; H8 0.05 -4.08 2.09; H9 -0.43 -3.08 3.50; H10 -1.23 -2.84 1.92; C11 2.84 0.72 3.01; H12 3.50 0.19 3.73; H13 3.16 1.78 3.00; H14 3.01 0.31 2.01; N15 1.45 0.61 3.40; C16 1.19 1.24 4.68; H17 1.70 0.70 5.50; H18 0.11 1.29 4.90; H19 1.56 2.28 4.67; C20 -1.48 -0.81 4.81; H21 -0.45 -0.93 5.19; H22 -2.00 -0.06 5.43; H23 -2.01 -1.78 4.95; N24 -1.48 -0.43 3.41; C25 -2.82 -0.39 2.85; H26 -3.45 0.36 3.37; H27 -2.80 -0.12 1.78; H28 -3.32 -1.38 2.93; C29 0.05 4.52 2.79; H30 0.74 5.34 2.96; C31 -1.29 4.47 3.13; H32 -1.86 5.29 3.58; C33 -1.82 3.20 2.76; H34 -2.87 2.92 2.81; C35 -0.80 2.43 2.21; H36 -1.05 1.64 1.46; C37 0.40 3.28 2.12; H38 1.41 2.88 2.22; Si(s) -0.78 0.06 -0.51; Si(s) 0.94 -1.63 0.23; Si(s) 0.45 3.69 0.09"}}, "notes": ["Ti(N(CH3)2)3(Cp)* is taken as it lands from the gas, with no full bond from its Ti to the slab. A form with one may be much lower, and may be the one in which it lands on another face.", "Whatever has over nine atoms other than H is in a wider cell than the rest. Each energy is taken against its own cell's clean slab.", "In RPBE the reactant lies above the free molecule at this structure, so that method's rates here mean little."], "notes_on_the_results": {"doubts": ["(Cp)* moves an atom of the slab by 1.39 Å, so it doesn't simply lie on the face as that was cut."]}, "run_times": ["a search for a fragment's poses with the learned potential PET-MAD (134 atoms): 1,696 s on 16 vCPUs (AMD EPYC).", "a search for a step's saddles with the learned potential PET-MAD (134 atoms): 4,069 s on 16 vCPUs (AMD EPYC).", "rev-vdW-DF2 search for a saddle and its ends in our DFT code, with the learned potential PET-MAD choosing the steps, 2 runs (134 atoms): 318 to 7,888 s each on 16 vCPUs (AMD EPYC).", "rev-vdW-DF2 relaxation of a slab in our DFT code (96 atoms): 48 s on 16 vCPUs (AMD EPYC).", "rev-vdW-DF2 single point on a slab in our DFT code, with a search for lower electronic states, 3 runs (96 to 134 atoms): 40 to 235 s each on 16 vCPUs (AMD EPYC).", "r²SCAN+rVV10 single point on a slab in our DFT code, with a search for lower electronic states, 2 runs (96 to 134 atoms): 134 to 135 s each on 16 vCPUs (AMD EPYC).", "optB88-vdW single point on a slab in our DFT code, with a search for lower electronic states, 2 runs (96 to 134 atoms): 49 to 58 s each on 16 vCPUs (AMD EPYC).", "RPBE single point on a slab in our DFT code, with a search for lower electronic states, 2 runs (96 to 134 atoms): 27 to 81 s each on 16 vCPUs (AMD EPYC, Intel Xeon).", "searches for saddles and their ends with a learned potential, and not DFT (134 atoms): 33 s on one shared H100.", "rev-vdW-DF2 force constants of an adsorbate by finite differences in our DFT code, 7 runs (134 atoms): 645 to 3,303 s each on 16 vCPUs (AMD EPYC, Intel Xeon)."]}